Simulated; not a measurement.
{"formula": "Ba8RhPtAg2", "space_group": "P2/m", "property": "plasma frequency and Fermi velocity", "method": {"name": "r²SCAN", "program": "The DFT code and BoltzTraP2 26.3.1", "known_error": "In our tests on 28 metals, its plasma frequencies missed the measured ones by 13% in the median and were mostly too high, most of all in the magnets Fe and FeSn, at 1.7 and 2.6 times the measured."}, "notes": ["BoltzTraP2 interpolated the bands from 292 irreducible k-points. The sums over the Fermi surface are at 300 K, without spin–orbit coupling. The plasma frequency is Drude's, unscreened. All electrons are taken to have one mean free path λ, which isn't calculated. Correlations that make electrons heavier are left out."], "values": {"plasma_frequency_eV": 1.74, "rms_fermi_velocity_1e5_m_per_s": 3.39, "resistivity_times_mean_free_path_1e-16_ohm_m2": 57.9, "lowest_plasma_frequency_eV": 1.62, "highest_plasma_frequency_eV": 1.86, "resistivity_times_mean_free_path_along_best_axis_1e-16_ohm_m2": 49.1, "resistivity_times_mean_free_path_along_worst_axis_1e-16_ohm_m2": 64.1}, "structure": {"cell": {"a": 7.673, "b": 9.441, "c": 7.771, "beta": 90.53}, "sites": [["Ba", "2m", 0.26, 0, 0.2964], ["Ba", "2n", 0.2688, 0.5, 0.3036], ["Ba", "4o", 0.2054, 0.2451, 0.8267], ["Rh", "1a", 0, 0, 0], ["Pt", "1b", 0, 0.5, 0], ["Ag", "2l", 0.5, 0.2464, 0.5]], "relaxed_in": "r²SCAN", "starting_structure": "a calculated one from the Alexandria database"}, "ground_state": {"method": "r²SCAN", "program": "dft", "energy_above_hull_meV_per_atom": 29, "magnetic_order": "none"}, "notes_on_the_results": {"notes": ["The plasma frequency is 1.86 eV along [101], 1.73 along b and 1.62 along [10−1], with a root mean square of 1.74. On their own k-mesh, these sums have 0.48 states per eV and atom at the Fermi level.", "The resistivity times λ is 49.1 × 10⁻¹⁶ Ω m² along [101], 63.2 along b and 64.1 along [10−1], with a harmonic mean of 57.9."]}, "run_times": {"this_property": ["r²SCAN single point with band energies, 5 runs (12 atoms, 90 k-points): from 17 s (bands at 50 k-points) to 59 s (bands at 320 k-points) on 16 vCPUs (AMD EPYC), summing to 3.0 min.", "BoltzTraP2, band interpolation and Boltzmann transport, 3 runs (12 atoms, 7 bands): from 2 s (50 irreducible k-points) to 3 s (292 irreducible k-points) on 4 vCPUs (AMD EPYC), summing to 7 s.", "Together these used 49 vCPU-minutes."]}}